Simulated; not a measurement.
{"material": "amorphous SiO₂/largely crystalline HfO₂ with an oxide layer of 75% Ce and 25% Ta", "family": "dipole layers between amorphous silica and largely crystalline hafnia", "design": {"dopant": "Ce", "codopant": "Ta", "share": 25}, "added_cations_1e14_per_cm2": {"Ce": 5.44, "Ta": 1.81}, "method": "Learned potentials made this structure. NEP89 quenched the two films, and PET-MAD relaxed them, and then, with every mass set to 25 u, melted the middle of the stack at 5000 K, held it at 3200 K for 4.5 ps, cooled it to 1400 K in 9 ps and then to 100 K, and relaxed it. r²SCAN at 500 eV (PAW, Γ point, dipole correction) then relaxed it for up to 12 steps, towards 0.12 eV/Å. Atoms tagged 0 stayed where the potentials put them, and those tagged 2 moved as one body. The undoped stacks' and crystalline oxides' values were calculated beforehand in the DFT code, with the same PAW files. A threshold shift is the vacuum step of a blank, which is the same stack with a layer of HfO₂, less this stack's.", "check_against_measurements": "This method missed its check: for six elements, differences between mean shifts were 0.32 V off, where 0.25 was allowed and predicting no change gives 0.44. That supports a large change's direction, and not its size. The other quantities are unchecked. No measured shift was compared for Ce.", "limits": "There is no silicon channel, gate metal or fixed charge, and the layer was put at the interface by hand. The potentials have no explicit long-range electrostatics. PET-MAD's energies favour large dipoles more than r²SCAN's do, so it probably exaggerates differences between layers. The slab's free faces can set its gap. The melt's height is fixed by an assumed volume for each oxide, which the added thickness mostly repeats.", "note": "This is one small glass. Its step scatters from glass to glass by 0.6 to 1.2 V, depending on the layer, so only the mean of many is a prediction. A state's shares are as the DFT code divides it among the atoms, and another division would give other shares.", "zero_of_the_shifts": "The blank only adds HfO₂ to HfO₂, which should shift nothing, yet its vacuum step lies 0.26 ± 0.05 V from that of the stack with no layer, for an unknown cause. So the zero of these shifts is unsure by about that much, and those from the blank were mostly more negative than the measured ones.", "threshold_shift_of_all_cells_V": {"mean": -0.373, "standard_error": 0.055, "cells": 120, "mean_from_the_stack_with_no_layer": -0.098}, "r2SCAN": {"vacuum_step_hafnia_less_silica_eV": -1.199, "slab_gap_eV": 1.447, "highest_filled_state_shares": {"Si": 0.01, "O": 0.93, "Hf": 0.02, "Ce": 0.05, "Ta": 0.0}, "lowest_empty_state_shares": {"Si": 0.0, "O": 0.04, "Hf": 0.0, "Ce": 0.96, "Ta": 0.0}, "threshold_shift_V": -0.406, "largest_force_left_eV_per_angstrom": 0.095, "dopants": {"Ce": {"effective_coordination_number": 4.79, "oxygen_bond_angstrom": 2.215, "share_of_its_oxygens_on_Si": 0.27, "share_of_its_oxygens_on_Hf": 0.45}, "Ta": {"effective_coordination_number": 4.62, "oxygen_bond_angstrom": 1.925, "share_of_its_oxygens_on_Si": 0.0, "share_of_its_oxygens_on_Hf": 0.56}}, "Si_O_Si_bridges": 44, "oxygens_on_one_Si": 8, "O_O_bonds": 0}, "structure_from_the_learned_potentials": {"cell_angstrom": [10.5, 10.5, 30.0], "elements": "Si Si O O Si O O Si O Si Si Si O O O O Si Si O O O O Si O O O O O Si O Si O O O O O Si O Si O Si O O O O O O O O O Si O Si Si Si Si O Si O O O O O Si Si O O O O O O Si O Hf O Hf O O O O O O O O O Hf O Hf Hf O O O O O O Hf Hf O Hf Hf O O O O O O Hf Hf O Hf Hf Hf O O Hf O Hf O O Hf O Hf O O Hf Hf O Hf O O O O O O Hf O O O O Hf O Hf O O Ce O O O Ta Ce O O O Ce Ce O O O O O O O Ce O O O O Ta Ce", "tags": "0110000100011010001011010101101001010110101110000001011100011110110101012221211111212112122112121111211222211121222122222222121122211122112211111111111111111111111111111", "positions_angstrom": [[4.136, 7.156, 6.55], [8.39, 0.456, 10.599], [8.509, 0.376, 12.271], [8.192, 3.64, 8.868], [0.783, 10.255, 6.202], [3.46, 0.611, 9.234], [5.888, 6.121, 8.769], [3.819, 6.42, 11.879], [10.328, 5.417, 8.147], [1.398, 2.364, 6.696], [1.23, 7.497, 6.121], [8.617, 5.632, 12.565], [8.073, 9.354, 10.458], [1.045, 3.868, 6.272], [2.159, 3.233, 9.856], [9.166, 0.664, 9.067], [3.33, 0.616, 7.627], [4.938, 7.411, 9.165], [6.313, 0.584, 17.027], [4.761, 0.127, 7.087], [4.248, 2.697, 13.433], [9.902, 7.888, 14.684], [5.347, 4.935, 7.746], [3.316, 0.748, 11.904], [4.253, 4.158, 8.656], [7.699, 5.68, 13.909], [7.31, 9.97, 7.303], [1.288, 6.685, 10.14], [9.005, 8.085, 10.86], [4.71, 5.647, 6.431], [8.509, 3.296, 10.397], [0.608, 2.029, 8.076], [0.932, 1.259, 5.566], [1.13, 0.928, 10.453], [3.703, 7.352, 8.109], [3.512, 5.01, 11.151], [5.804, 9.42, 7.371], [4.646, 2.703, 10.801], [7.525, 1.222, 16.17], [8.168, 1.87, 6.922], [0.833, 2.331, 9.672], [9.794, 10.191, 6.798], [7.649, 1.92, 10.605], [5.886, 0.834, 12.366], [2.534, 5.124, 14.716], [0.265, 6.257, 5.678], [1.03, 7.616, 7.75], [5.348, 8.243, 6.303], [2.071, 10.156, 7.22], [5.714, 8.797, 8.875], [7.937, 3.423, 7.295], [10.111, 3.0, 10.459], [8.584, 0.428, 7.545], [2.574, 0.206, 10.53], [3.652, 3.79, 10.106], [1.45, 7.879, 11.232], [6.418, 3.913, 7.118], [10.377, 4.962, 6.585], [2.784, 7.264, 5.693], [4.524, 7.343, 10.728], [6.791, 9.172, 13.614], [8.182, 4.411, 11.513], [7.301, 1.067, 14.559], [0.256, 6.779, 8.916], [4.628, 1.804, 12.148], [8.214, 7.019, 11.755], [2.973, 2.084, 6.997], [9.392, 7.454, 9.414], [0.846, 8.879, 5.351], [2.414, 7.189, 12.357], [8.918, 4.305, 6.34], [7.159, 0.211, 13.219], [3.511, 0.325, 24.585], [10.13, 7.323, 23.122], [5.997, 2.073, 22.822], [8.477, 5.57, 20.471], [5.994, 5.572, 22.829], [9.892, 0.252, 20.971], [4.687, 3.783, 20.991], [4.671, 5.413, 18.944], [1.51, 9.936, 17.526], [10.181, 5.581, 12.924], [0.745, 9.071, 22.829], [9.894, 3.872, 20.999], [0.743, 5.574, 22.835], [4.307, 4.422, 14.584], [2.388, 9.012, 15.193], [2.218, 2.074, 24.214], [3.353, 2.012, 20.472], [8.759, 3.822, 24.59], [8.72, 2.078, 22.626], [1.722, 2.254, 15.494], [4.718, 0.352, 20.914], [3.473, 2.08, 22.63], [7.364, 3.877, 20.808], [10.13, 3.823, 23.118], [0.673, 3.947, 19.293], [1.691, 8.667, 19.791], [6.04, 0.489, 19.001], [8.612, 2.064, 20.5], [5.995, 9.072, 22.826], [7.417, 0.34, 20.612], [2.204, 1.664, 18.7], [3.471, 9.071, 22.633], [3.508, 3.822, 24.588], [8.717, 5.572, 22.633], [2.216, 5.572, 24.218], [0.409, 7.3, 19.006], [1.755, 5.932, 19.608], [3.419, 9.203, 20.543], [2.216, 9.071, 24.217], [8.388, 9.033, 20.432], [8.759, 0.326, 24.58], [8.758, 7.323, 24.592], [7.465, 9.071, 24.214], [6.944, 9.134, 18.874], [10.133, 0.323, 23.113], [6.318, 3.822, 24.639], [3.468, 5.572, 22.632], [7.467, 2.074, 24.21], [3.508, 7.322, 24.586], [4.883, 0.324, 23.115], [6.32, 0.325, 24.639], [1.068, 3.821, 24.645], [3.438, 5.475, 20.503], [7.465, 5.572, 24.216], [7.22, 5.238, 18.538], [0.747, 0.213, 19.362], [1.07, 0.324, 24.64], [1.068, 7.325, 24.649], [6.317, 7.323, 24.642], [4.22, 9.515, 18.669], [2.144, 0.392, 20.825], [9.903, 4.905, 15.835], [4.88, 3.822, 23.114], [8.719, 9.069, 22.631], [9.811, 5.474, 18.912], [7.307, 7.213, 20.393], [0.745, 2.075, 22.826], [4.88, 7.321, 23.116], [4.675, 2.19, 18.906], [5.983, 3.785, 19.332], [4.29, 7.359, 20.889], [1.742, 3.991, 17.589], [6.221, 7.395, 14.669], [2.195, 3.68, 20.585], [8.883, 0.404, 16.564], [10.18, 2.077, 19.15], [3.29, 9.428, 16.804], [0.711, 6.207, 14.79], [0.621, 7.352, 17.024], [0.334, 0.092, 14.354], [4.249, 3.404, 16.326], [10.158, 9.258, 16.177], [2.148, 0.575, 14.235], [3.623, 0.634, 16.212], [9.75, 9.124, 18.876], [7.387, 7.256, 16.545], [10.462, 8.437, 11.579], [4.704, 6.154, 13.2], [7.627, 2.846, 16.348], [5.705, 5.465, 15.589], [7.952, 4.906, 16.258], [7.244, 2.183, 18.984], [4.708, 8.118, 16.466], [2.31, 9.135, 10.66], [9.822, 7.304, 20.908], [2.752, 2.544, 16.994], [6.014, 7.289, 18.335]]}, "structure_after_r2SCAN": {"cell_angstrom": [10.5, 10.5, 30.0], "elements": "Si Si O O Si O O Si O Si Si Si O O O O Si Si O O O O Si O O O O O Si O Si O O O O O Si O Si O Si O O O O O O O O O Si O Si Si Si Si O Si O O O O O Si Si O O O O O O Si O Hf O Hf O O O O O O O O O Hf O Hf Hf O O O O O O Hf Hf O Hf Hf O O O O O O Hf Hf O Hf Hf Hf O O Hf O Hf O O Hf O Hf O O Hf Hf O Hf O O O O O O Hf O O O O Hf O Hf O O Ce O O O Ta Ce O O O Ce Ce O O O O O O O Ce O O O O Ta Ce", "tags": "0110000100011010001011010101101001010110101110000001011100011110110101012221211111212112122112121111211222211121222122222222121122211122112211111111111111111111111111111", "positions_angstrom": [[4.136, 7.156, 6.55], [8.388, 0.461, 10.555], [8.637, 0.505, 12.191], [8.192, 3.64, 8.868], [0.783, 10.255, 6.202], [3.46, 0.611, 9.234], [5.888, 6.121, 8.769], [3.848, 6.379, 11.845], [10.328, 5.417, 8.147], [1.398, 2.364, 6.696], [1.23, 7.497, 6.121], [8.64, 5.563, 12.451], [8.074, 9.353, 10.502], [1.045, 3.868, 6.272], [2.149, 3.23, 9.863], [9.166, 0.664, 9.067], [3.33, 0.616, 7.627], [4.938, 7.411, 9.165], [6.156, 0.507, 16.629], [4.761, 0.127, 7.087], [4.509, 2.765, 13.326], [9.748, 7.637, 14.382], [5.347, 4.935, 7.746], [3.362, 0.759, 11.906], [4.253, 4.158, 8.656], [7.746, 5.554, 13.813], [7.31, 9.97, 7.303], [1.318, 6.688, 10.111], [9.012, 8.079, 10.876], [4.71, 5.647, 6.431], [8.469, 3.237, 10.375], [0.608, 2.029, 8.076], [0.932, 1.259, 5.566], [1.154, 0.92, 10.475], [3.703, 7.352, 8.109], [3.548, 4.963, 11.144], [5.804, 9.42, 7.371], [4.672, 2.634, 10.721], [7.435, 1.282, 16.001], [8.168, 1.87, 6.922], [0.83, 2.317, 9.681], [9.794, 10.191, 6.798], [7.564, 1.879, 10.507], [5.941, 0.724, 12.277], [2.723, 5.125, 14.556], [0.265, 6.257, 5.678], [1.03, 7.616, 7.75], [5.348, 8.243, 6.303], [2.071, 10.156, 7.22], [5.714, 8.797, 8.875], [7.937, 3.423, 7.295], [10.071, 2.926, 10.465], [8.584, 0.428, 7.545], [2.605, 0.206, 10.543], [3.666, 3.746, 10.093], [1.471, 7.854, 11.224], [6.418, 3.913, 7.118], [10.377, 4.962, 6.585], [2.784, 7.264, 5.693], [4.516, 7.349, 10.719], [7.15, 9.312, 13.717], [8.101, 4.356, 11.46], [7.368, 1.36, 14.364], [0.256, 6.779, 8.916], [4.722, 1.769, 12.097], [8.186, 6.996, 11.732], [2.973, 2.084, 6.997], [9.403, 7.465, 9.423], [0.846, 8.879, 5.351], [2.426, 7.109, 12.327], [8.918, 4.305, 6.34], [7.295, 0.325, 13.152], [3.374, 0.077, 24.119], [9.994, 7.074, 22.656], [5.86, 1.825, 22.356], [8.338, 5.315, 20.006], [5.858, 5.324, 22.363], [9.743, -0.002, 20.501], [4.562, 3.524, 20.487], [4.509, 5.206, 18.478], [1.363, 9.728, 17.045], [10.222, 5.499, 12.663], [0.609, 8.823, 22.363], [9.755, 3.642, 20.532], [0.606, 5.325, 22.369], [4.49, 4.436, 14.501], [2.42, 8.868, 14.69], [2.081, 1.825, 23.748], [3.171, 1.777, 20.041], [8.622, 3.573, 24.124], [8.583, 1.83, 22.16], [1.804, 2.237, 15.158], [4.554, 0.124, 20.451], [3.336, 1.832, 22.164], [7.204, 3.652, 20.309], [9.994, 3.574, 22.653], [0.568, 3.612, 18.85], [1.537, 8.431, 19.312], [5.849, 0.194, 18.593], [8.423, 1.814, 20.065], [5.859, 8.824, 22.36], [7.251, 0.058, 20.203], [1.906, 1.58, 18.312], [3.334, 8.822, 22.167], [3.372, 3.574, 24.122], [8.58, 5.324, 22.167], [2.08, 5.323, 23.752], [0.28, 7.029, 18.598], [1.584, 5.687, 19.254], [3.248, 8.955, 20.095], [2.08, 8.823, 23.751], [8.238, 8.785, 19.995], [8.622, 0.077, 24.114], [8.621, 7.074, 24.126], [7.329, 8.823, 23.748], [6.78, 8.896, 18.43], [9.997, 0.075, 22.647], [6.181, 3.573, 24.174], [3.331, 5.324, 22.166], [7.331, 1.825, 23.744], [3.371, 7.074, 24.121], [4.747, 0.075, 22.649], [6.184, 0.076, 24.174], [0.931, 3.573, 24.18], [3.293, 5.223, 20.059], [7.329, 5.323, 23.751], [7.07, 5.1, 18.172], [0.578, -0.017, 18.879], [0.934, 0.075, 24.174], [0.931, 7.076, 24.183], [6.181, 7.075, 24.176], [4.065, 9.286, 18.247], [1.981, 0.142, 20.338], [10.06, 4.614, 15.428], [4.743, 3.574, 22.648], [8.583, 8.82, 22.166], [9.663, 5.165, 18.384], [7.164, 6.985, 19.97], [0.609, 1.826, 22.36], [4.744, 7.072, 22.65], [4.394, 1.963, 18.389], [5.829, 3.558, 18.793], [4.142, 7.115, 20.408], [1.839, 3.897, 17.28], [6.384, 7.393, 14.442], [2.037, 3.444, 20.218], [8.732, 0.38, 16.414], [9.942, 1.839, 18.699], [3.151, 9.26, 16.372], [0.816, 6.114, 14.526], [0.486, 7.13, 16.624], [0.053, -0.117, 14.315], [4.375, 3.331, 16.169], [9.608, 8.974, 15.913], [1.82, 0.456, 14.017], [3.486, 0.5, 15.908], [9.588, 8.859, 18.423], [7.577, 7.325, 16.252], [10.482, 8.409, 11.584], [4.83, 6.161, 13.101], [7.509, 2.885, 16.347], [5.82, 5.539, 15.582], [8.194, 4.881, 16.084], [6.986, 1.891, 18.645], [4.709, 8.032, 16.062], [2.333, 9.139, 10.725], [9.681, 7.04, 20.44], [2.833, 2.433, 16.715], [5.831, 7.04, 17.917]]}, "run_times": ["melt and quench of 2 cells with the learned potential PET-MAD, 64 runs (169 atoms): 2,068 to 5,326 s each on 4 vCPUs (AMD EPYC, Intel Xeon).", "r²SCAN relaxation, 127 runs (169 atoms): 461 to 5,617 s each on 16 vCPUs (AMD EPYC, Intel Xeon).", "HSE06 single point, 4 runs (169 atoms): 771 to 1,297 s each on 16 vCPUs (AMD EPYC, Intel Xeon)."]}